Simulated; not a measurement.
{"material": "amorphous Al₅₄Hf₂₅La₂₁ oxide", "nominal_atomic_percent": {"Al": 20.57, "Hf": 9.52, "La": 8.0, "O": 61.9}, "how_its_cells_were_made": "The learned potential PET-MAD-S 1.6 cooled 6 melts of about 98 atoms (starting temperature 4000 to 4400 K) at 89 to 96 K/ps, with its pressure corrected to DFT's, to 45% of their starting temperature, and then to 300 K in a few ps. VASP, in r²SCAN+rVV10 without spin, then relaxed each glass's atoms and volume at 0 K. Springs kept the hot anions from pairing. So fast a quench leaves more disorder than a real glass has, and the composition may really crystallise or unmix.", "cell": "Number 5 of 6. One cell's values scatter about the glass's.", "atoms_in_the_cell": {"Al": 20, "Hf": 9, "La": 8, "O": 60}, "structure": {"method": "A learned potential's quench, last relaxed in r²SCAN+rVV10 by our DFT code.", "cubic_cell_side_angstrom": 10.532, "positions_angstrom": {"Al": [[0.49, 3.69, 4.62], [4.65, 6.97, 2.16], [5.57, 3.64, 6.86], [2.97, 9.77, 1.41], [2.39, 6.72, 0.6], [6.6, 3.54, 1.86], [3.6, 4.03, 1.96], [0.39, 1.14, 5.96], [3.48, 9.29, 6.05], [10.39, 5.33, 0.2], [1.49, 9.37, 3.9], [7.88, 2.17, 7.43], [3.12, 4.85, 9.21], [3.86, 1.72, 0.91], [8.36, 3.04, 10.0], [0.5, 6.34, 3.23], [5.63, 5.13, 3.87], [2.79, 2.31, 7.16], [5.34, 3.16, 9.61], [6.33, 10.48, 5.79]], "Hf": [[8.76, 10.04, 8.77], [6.03, 7.19, 5.88], [3.93, 7.64, 8.42], [10.32, 8.78, 0.69], [8.01, 2.01, 4.1], [5.47, 0.32, 8.64], [7.78, 6.64, 2.26], [8.29, 5.03, 5.26], [2.17, 10.44, 8.92]], "La": [[3.94, 1.74, 4.02], [7.54, 6.1, 9.08], [0.08, 3.63, 8.09], [0.42, 7.57, 8.05], [6.99, 10.23, 1.58], [0.18, 1.67, 1.66], [9.08, 8.76, 4.78], [3.06, 5.51, 5.46]], "O": [[0.96, 7.73, 4.22], [7.96, 6.41, 6.62], [4.68, 6.73, 3.97], [8.43, 0.14, 3.69], [2.45, 0.6, 0.29], [3.29, 5.73, 1.82], [4.07, 9.45, 9.32], [2.5, 6.27, 7.77], [6.81, 3.67, 0.04], [9.92, 2.78, 3.65], [1.29, 1.21, 7.49], [5.88, 7.43, 7.95], [9.95, 5.73, 9.0], [0.4, 10.35, 4.85], [2.5, 2.56, 2.07], [9.34, 1.82, 6.29], [3.38, 8.1, 1.54], [4.14, 2.85, 6.16], [0.57, 6.66, 1.47], [4.07, 7.66, 6.21], [3.86, 6.41, 9.95], [5.01, 2.78, 1.99], [9.38, 9.09, 7.1], [2.34, 9.06, 7.39], [7.1, 6.42, 4.22], [3.02, 9.9, 4.52], [9.08, 8.16, 9.75], [6.94, 9.9, 9.71], [5.97, 5.35, 2.04], [8.92, 8.3, 2.19], [7.29, 3.24, 6.04], [3.58, 1.28, 8.35], [7.28, 0.36, 7.22], [1.59, 8.13, 10.14], [5.56, 5.13, 5.79], [6.75, 8.92, 5.21], [3.79, 3.56, 10.51], [1.61, 5.21, 10.26], [7.11, 3.94, 3.66], [9.37, 5.96, 3.66], [0.23, 10.04, 9.31], [4.25, 0.26, 2.02], [7.74, 2.12, 2.02], [9.33, 10.53, 0.8], [2.33, 3.75, 7.98], [6.21, 7.88, 1.78], [1.39, 4.95, 3.84], [4.8, 10.28, 6.62], [8.23, 3.86, 8.38], [1.55, 2.49, 5.41], [5.27, 1.43, 10.33], [8.65, 5.68, 0.76], [1.28, 9.76, 2.18], [4.98, 4.49, 8.4], [4.1, 4.16, 3.77], [6.1, 2.33, 8.11], [9.97, 3.46, 0.14], [8.72, 1.58, 9.03], [10.17, 4.58, 5.91], [6.17, 1.17, 4.57]]}}, "density": {"method": "The volume that VASP's r²SCAN+rVV10 gave after the learned potential's quench.", "known_error": "It was 4% from the measured density (root mean square) in 45 oxide glasses and dense films.", "g_per_cm3": 5.99}, "thermal_conductivity": {"method": "Calculated by the harmonic theory of Allen and Feldman, in r²SCAN+rVV10 without spin, by our plane-wave PAW DFT code. That relaxed the cell's atoms again at its volume, to 0.003 eV/Å, and found its force constants by perturbation theory, at 500 eV and Γ. They were interpolated to 4×4×4 wavevectors, with the long-ranged forces of the Born charges. A mode's diffusivity sums its couplings to the others by the heat flux, and we gave that sum's delta function a Gaussian's standard deviation of 1.3 meV, which is four spacings of the lower half of the modes. The modes have Bose–Einstein statistics, and the structure is frozen at every temperature. Anharmonicity, the long free paths of sound waves, any electrons' heat and a film's interfaces are left out.", "known_error": "It usually reads low, and it failed its check on films. For about 55 bulk oxide glasses at room temperature, it gave a median 0.8 of the measured value, and 0.65 to 1.1 for eight in ten. About a quarter of those were measured as diffusivities, which we multiplied by our own heat capacities. For 19 oxide and nitride films the median was 0.8 too, but that range was 0.5 to 1.6, and it predicted the changes between one laboratory's films no better than assuming none. In–Zn and In–Ga–Zn oxides read 0.45 to 0.75, and no oxide of Hf or Zr could be checked. Other temperatures are nearly unchecked, and the cold values can be much lower still, as Si₃N₄'s was at 100 K.", "at_300_k_w_per_m_k": 0.932, "along_x_y_and_z_at_300_k_w_per_m_k": [0.929, 0.96, 0.906], "by_temperature_w_per_m_k": {"100 K": 0.389, "150 K": 0.582, "200 K": 0.735, "250 K": 0.849, "300 K": 0.932, "400 K": 1.04, "500 K": 1.1, "600 K": 1.13}}, "dielectric_response": {"method": "Perturbation theory in r²SCAN+rVV10 by our DFT code, on a shifted 2×2×2 mesh, with the ions' part from the harmonic modes at Γ. One soft mode can dominate that part in a cell.", "known_error": "These weren't themselves checked against measurements. In 356 oxide cells both constants were a median 2% above those of a method in VASP, whose static constant erred by about 25% against measured oxides. That one was 1.6 to 1.8 times too high for five of nine films with much La or Zr, and only 0.4 to 0.6 of the four highest measured constants, those of Nb₂O₅, SrTa₂O₆, LaLuO₃ and a bismuth borate.", "electronic_dielectric_constant": 3.67, "static_dielectric_constant": 17.6, "mean_born_charges_e": {"Al": 2.88, "Hf": 4.61, "La": 4.14, "O": -2.2}}, "run_times": ["r²SCAN+rVV10 relaxation, perturbation theory with a field and Allen–Feldman sums in our DFT code (97 atoms): 486 s on 16 vCPUs (AMD EPYC)."]}